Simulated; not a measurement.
{"formula": "CoGeO3", "space_group": "C2/c", "property": "lattice thermal conductivity", "of": {"temperature_K": 600}, "method": {"name": "the phonons' Boltzmann equation with three-phonon, four-phonon and isotope scattering but none by spins, and wave-like tunnelling between branches, on forces from r²SCAN+U", "program": "The DFT code, phono3py 4.13 and FourPhonon 1.3, with our own scripts for the force constants", "known_error": "In our test of r²SCAN near 300 K on 44 crystals that are bonded in three dimensions, it lay typically 13% above single crystals' measured values and 50% above polycrystals', and one in ten was off by a factor of 2. None of those was a metal or a magnet, or held hydrogen."}, "notes": ["Those differ slightly, which adds to the error of any difference between the runs, and can by itself fail a check.", "The conductivity is a mean over directions, for the perfect lattice as it is at 0 K, whether or not that survives to this temperature.", "The force constants were fitted to the forces in 36 randomly displaced supercells, with Born charges found by perturbation theory with PBEsol+U, on the crystal as relaxed in that, with a U of 3.32 eV on Co.", "The forces are those of the antiferromagnetic state that was calculated, at 0 K. Heat that the spins carry is left out, and so is their scattering of phonons. That scattering would lower the lattice's part, above all where the spins are disordered. In our test at 300 K, MnF₂, MnO and MnTe, and NiO and Fe₂O₃ with a U, came out at 0.7 to 1.4 times their measured conductivities, but Cr₂O₃ at 3.4 times.", "The strongest bonds set the cubic forces' share, which says little of a loosely held atom.", "The carriers' medians are weighted by the heat that each mode carries, and that of the free path needn't be the product of the other two. These medians follow whichever modes still carry the heat, so more scattering can raise them.", "Branches are counted from the lowest at each wavevector.", "The phonons' mesh has 350 wavevectors, and a listed mode's share of the heat is that of all its equivalent wavevectors together. The modes nearest Γ also stand for the longer waves that the mesh misses, so their shares, and those of the lowest frequencies, depend on the mesh.", "Tunnelling between branches is in the conductivity, and is left out of the shares of the heat and of the medians.", "The grains' walls are taken to scatter every phonon. The values by axis within one grain have the bulk crystal's tunnelling.", "An element's sites are numbered in the order in which the structure lists them.", "The heat capacity and the diffusivity too are the vibrations' alone.", "Wavevectors q are in the reciprocal axes of the conventional cell.", "The remaining notes are on the crystal's structure and ground state.", "A real form can lie above another if it is made at high pressure or temperature. DFT can also misrank two forms, as r²SCAN puts rutile above anatase, and hcp Co above bcc.", "In our tests on oxides, the gap in r²SCAN with a U missed measured ones by 0.5 eV on average, and was about as often too wide as too narrow.", "r²SCAN+U can choose the wrong magnetic order, or give one to a crystal that really has none."], "values": {"conductivity_W_per_m_K": 4.5, "conductivity_by_axis_W_per_m_K": {"a": 3.9, "b": 3.7, "c": 5.5}, "principal_conductivities_W_per_m_K": [3.6, 3.7, 6.2], "isotopically_pure_conductivity_W_per_m_K": 4.5, "conductivity_in_100_nm_grains_W_per_m_K": 3.4, "conductivity_by_axis_within_one_100_nm_grain_W_per_m_K": {"a": 3.0, "b": 2.7, "c": 4.2}, "frequency_below_which_heat_is_carried_in_100_nm_grains_cm-1": {"50%": 80, "90%": 223}, "percent_of_heat_by_the_lowest_three_branches_in_100_nm_grains": 70, "lattice_thermal_diffusivity_mm2_per_s": 1.3, "isochoric_heat_capacity_MJ_per_m3_K": 3.42, "heat_carriers": {"median_free_path_nm": 29, "median_speed_km_per_s": 3.3, "median_lifetime_ps": 7.1, "percent_of_heat_capacity_that_carries_half_the_heat": 0.51}, "frequency_below_which_heat_is_carried_cm-1": {"50%": 66, "90%": 191}, "percent_of_heat_by_frequency_cm-1": {"0 to 50": 33, "50 to 100": 42, "100 to 150": 10, "150 to 200": 6, "200 to 250": 3, "250 to 300": 2, "over 300": 3}, "percent_of_heat_by_branch": {"1": 19, "2": 34, "3": 24, "4": 3, "5": 2, "6": 1, "7 to 60": 17}, "modes_that_carry_the_most_heat": [{"branch": 2, "at": "q = (0, 1/5, 0)", "equivalent_wavevectors": 2, "frequency_cm-1": 28, "speed_km_per_s": 3.8, "lifetime_ps": 62, "percent_of_heat": 4.0}, {"branch": 3, "at": "q = (0, 0, 1/7)", "equivalent_wavevectors": 2, "frequency_cm-1": 65, "speed_km_per_s": 6.8, "lifetime_ps": 14, "percent_of_heat": 3.8}, {"branch": 3, "at": "q = (1/5, 0, 0)", "equivalent_wavevectors": 2, "frequency_cm-1": 47, "speed_km_per_s": 6.6, "lifetime_ps": 18, "percent_of_heat": 3.4}, {"branch": 3, "at": "q = (0, 1/5, 1/7)", "equivalent_wavevectors": 4, "frequency_cm-1": 80, "speed_km_per_s": 6.4, "lifetime_ps": 8.5, "percent_of_heat": 3.2}, {"branch": 2, "at": "q = (0, 0, 1/7)", "equivalent_wavevectors": 2, "frequency_cm-1": 34, "speed_km_per_s": 3.7, "lifetime_ps": 33, "percent_of_heat": 2.8}, {"branch": 3, "at": "q = (0, 1/5, 0)", "equivalent_wavevectors": 2, "frequency_cm-1": 44, "speed_km_per_s": 5.8, "lifetime_ps": 16, "percent_of_heat": 2.5}, {"branch": 2, "at": "q = (0, 1/5, 1/7)", "equivalent_wavevectors": 4, "frequency_cm-1": 41, "speed_km_per_s": 3.4, "lifetime_ps": 21, "percent_of_heat": 2.3}, {"branch": 3, "at": "q = (1/5, 1/5, 0)", "equivalent_wavevectors": 4, "frequency_cm-1": 65, "speed_km_per_s": 6.1, "lifetime_ps": 6.4, "percent_of_heat": 1.9}], "heat_capacity_weighted_anharmonic_linewidth_percent_of_frequency": 3.5, "cubic_forces_at_classical_thermal_displacements_percent_of_harmonic": 21, "four_phonon_percent_of_heat_carrying_phonons_scattering": 9, "tunnelling_percent_of_conductivity": 14}, "structure": {"cell": {"a": 9.638, "b": 9.051, "c": 5.184, "beta": 101.18}, "sites": [["Co", "4e", 0, 0.0923, 0.25], ["Co", "4e", 0, 0.731, 0.25], ["Ge", "8f", 0.1984, 0.4063, 0.2875], ["O", "8f", 0.1176, 0.2564, 0.1178], ["O", "8f", 0.1172, 0.0908, 0.635], ["O", "8f", 0.139, 0.4326, 0.5931]], "relaxed_in": "r²SCAN+U (U = 2.3 eV on Co)", "starting_structure": "a measured one from the Crystallography Open Database"}, "ground_state": {"method": "r²SCAN+U", "program": "dft", "energy_above_hull_meV_per_atom": 12, "magnetic_order": "antiferromagnetic"}, "notes_on_the_results": {"notes": ["The direction of the lowest principal value lies 20° from a.", "The conductivity would be 8% higher without four-phonon scattering, and unchanged in the relaxation-time approximation.", "Our own correction for the longest sound waves, which phono3py's mesh samples poorly, gives 15% of the conductivity.", "Tunnelling isn't calculated again for the mean values without four-phonon scattering, with one isotope of each element and in grains, but is held at 0.62 W/(m K).", "By the fitted force constants, the lowest optical mode at Γ is 102 cm⁻¹, with 50% of its kinetic energy on Ge, 35% on Co (23% on Co2 and 13% on Co1) and 15% on O; and the lowest mode of the waves that double the cell, at q = (1/2, 1/2, 0), is 72 cm⁻¹, with 43% of its kinetic energy on Ge, 36% on Co (19% on Co1 and 17% on Co2) and 21% on O.", "A separate calculation of its harmonic spectrum, by frozen waves, found no imaginary mode at its own wavevectors.", "The remaining notes are on the crystal's structure and ground state.", "Another structure of this formula, one built by analogy with a form of MnGeO₃, in space group R-3, lies 8 meV per atom below the crystal."]}, "run_times": {"this_property": ["Drawing of randomly displaced supercells: 3 s on 4 vCPUs (Intel Xeon).", "r²SCAN+U single point, 35 runs (spin-polarised): from 2.1 min (120 atoms, 4 k-points) to 34 min (200 atoms, 4 k-points) on 16 vCPUs, summing to 5.6 h.", "r²SCAN+U single point, with its SCF unconverged, 5 runs (spin-polarised): from 34 min (200 atoms, 2 k-points) to 45 min (160 atoms, 4 k-points) on 16 vCPUs (AMD EPYC), summing to 3.3 h.", "r²SCAN+U single point, 5 runs (spin-polarised): from 49 min to 2.4 h (both of those: 160 atoms, 4 k-points) on 32 vCPUs, summing to 9.5 h.", "PBEsol+U single point, 3 runs (40 atoms, spin-polarised): from 13 s (24 k-points) to 36 s (84 k-points) on 16 vCPUs (AMD EPYC), summing to 66 s.", "PBEsol+U search for the lowest filling of the orbitals (40 atoms, 6 k-points, spin-polarised, light settings): 3.6 min on 4 vCPUs (AMD EPYC).", "PBEsol+U relaxation (40 atoms, 24 k-points, spin-polarised, 6 steps): 32 s on 16 vCPUs (AMD EPYC).", "PBEsol+U single point with band energies, 2 runs (40 atoms, 84 k-points, spin-polarised): 29 s (bands at 10 k-points) and 36 s (bands at 47 k-points) on 16 vCPUs (AMD EPYC).", "PBEsol+U DFPT permittivity and Born charges with their ground state (40 atoms, 45 k-points, 96-point k-mesh for the field's response in a reduced basis, spin-polarised): 10 min on 32 vCPUs (AMD EPYC).", "phono3py and FourPhonon, phonon Boltzmann transport with three-phonon scattering and randomly sampled four-phonon processes, after a fit of force constants to given forces (20 atoms, 350 three-phonon q-points): 5.9 min on 16 vCPUs (AMD EPYC).", "Together these used 454 vCPU-hours."]}}